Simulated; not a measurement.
{"formula": "SrHfO3", "space_group": "Cmcm", "property": "vacancy", "of": {"defect": "O vacancy", "charge": 0}, "method": {"name": "r²SCAN supercell, relaxed in a fixed cell", "program": "dft", "known_error": "In 25 pure metals the vacancy's energy was 0.3 eV from the measured one on average and up to 1.1 eV off, and O's in twelve oxides 0.8 eV and up to 1.9; no alloy or metallic compound was checked, and of magnetic compounds only two oxides, whose O vacancies were 0.3 and 0.9 eV too high."}, "notes": ["Only the neutral defect was calculated, though in a crystal with a gap a charged one may cost less.", "An element's sites are numbered in the order in which the structure lists them.", "The values leave out spin–orbit coupling.", "The remaining notes are on the crystal's structure and ground state.", "The gap in r²SCAN is typically 20 to 30% too narrow, by our tests."], "values": {"formation_energy_with_its_atom_put_in_its_element_eV": null, "element_as": null, "change_of_net_moment_muB": null}, "structure": {"cell": {"a": 8.13, "b": 8.225, "c": 8.183}, "sites": [["Sr", "4c", 0, 0.0065, 0.25], ["Sr", "4c", 0, 0.51, 0.25], ["Hf", "8d", 0.25, 0.25, 0], ["O", "8e", 0.2143, 0, 0], ["O", "8f", 0, 0.2832, 0.0434], ["O", "8g", 0.2053, 0.746, 0.25]], "relaxed_in": "r²SCAN", "starting_structure": "a calculated one from the Materials Project"}, "ground_state": {"method": "r²SCAN", "program": "dft", "energy_above_hull_meV_per_atom": 0, "magnetic_order": "none"}, "notes_on_the_results": {"notes": ["Its energy isn't settled. The crystal itself has a lower form, into which the defect lets it relax. With the atom put back, the supercell of 80 atoms relaxes to 4 meV per atom under the crystal, or 0.33 eV in all. There O has moved furthest, by 0.32 Å, and to within 0.1 Å the space group is P2_1/m. In a supercell of 80 atoms that repeats every 11.5 Å, the calculation gave 7.16 eV for the vacancy on O3, against O₂ molecules. The vacancy is set against the supercell relaxed without it, which lies 0.33 eV under the undistorted crystal. A lone vacancy's energy in this crystal may be very different, so nothing here counts as a value. A learned potential (PET-OMat) gave DFT its first guess."]}, "run_times": {"this_property": ["The learned potential PET-OMat, relaxations of a supercell with a vacancy (79 atoms, 3 defect positions): 58 s on 16 vCPUs (AMD EPYC).", "r²SCAN relaxation in a fixed cell, 5 runs (2×2×2 k-mesh): from 42 s (80 atoms, 5 steps) to 62 s (79 atoms, 7 steps) on 16 vCPUs (AMD EPYC), summing to 4.6 min.", "r²SCAN single point, 13 runs: from 24 s (79 atoms, 2×2×2 k-mesh) to 87 s (79 atoms, 2×2×2 k-mesh, spin-polarised) on 16 vCPUs (AMD EPYC), summing to 12 min.", "r²SCAN single point (20 atoms, 64 k-points): 19 s on 4 vCPUs (AMD EPYC).", "Together these used 4.7 vCPU-hours.", "Its runs, timed or not, include those on the perfect crystal, but not any shared ones behind its element's energy."]}}